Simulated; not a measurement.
{"formula": "Cs3Eu2Cl7", "space_group": "I4/mmm", "property": "relaxed structure and formation energy", "method": {"name": "r²SCAN+rVV10", "program": "dft"}, "notes": ["A learned potential took the relaxation's first steps, and DFT finished it. No distortion of lower symmetry was looked for, except any that an order of spins or orbitals brings, so the crystal may be unstable against one.", "The hull is built from a list of measured and predicted phases of these elements, in the same method. Most of those were relaxed by a learned potential and then loosely by DFT, which in a few left the potential's cell as it was.", "A label such as Cs1 counts that element's sites, in the structure's order.", "The formation energy is relative to bcc Cs, distorted bcc Eu (antiferromagnetic in r²SCAN+rVV10) and Cl₂ molecules.", "Our list of phases has no other structure of this formula, so none was compared.", "r²SCAN can make the volume of a compound of divalent Eu 5% too small.", "r²SCAN+rVV10 can choose the wrong magnetic order, or give one to a crystal that really has none."], "caution": "Some of these results are doubtful; see the notes after them.", "values": {"formation_energy_eV_per_atom": -2.571, "energy_above_hull_meV_per_atom": 18, "cohesive_energy_eV_per_atom": 3.93, "band_gap_eV": 1.01, "gap_is_direct": true, "least_direct_gap_eV": 1.01, "density_g_per_cm3": 3.62, "volume_Å3_per_atom": 36.3, "magnetic_order": "ferromagnetic", "kind_of_order_is_decided_in_this_method": false, "net_moment_μB_per_formula_unit": 14.0, "dimensions_of_bonding": 3, "is_polar": false, "nearest_neighbours_Å": {"Eu–Cl": 2.78, "Cs–Cl": 3.37}, "neighbours": {"Cs1": "12 Cl (8 at 3.86 and 4 at 3.93 Å) [CsCl₁₂ cuboctahedron]", "Cs2": "9 Cl (1 at 3.37, 4 at 3.69 and 4 at 3.96 Å)", "Eu": "6 Cl (4 at 2.78, 1 at 2.80 and 1 at 2.82 Å) [EuCl₆ octahedron]", "Cl1": "2 Eu at 2.82 Å (180° apart) and 4 Cs at 3.93 Å", "Cl2": "1 Eu at 2.80 Å and 5 Cs (1 at 3.37 and 4 at 3.96 Å)", "Cl3": "2 Eu at 2.78 Å (174° apart) and 4 Cs (2 at 3.69 and 2 at 3.86 Å)"}, "lowest_mixture_of_other_formulas": [{"formula": "CsCl", "space_group": "Pm-3m", "share_of_atoms": 0.5, "formation_energy_eV_per_atom": -2.341, "structure_is_from": "the Materials Project"}, {"formula": "EuCl2", "space_group": "Pnma", "share_of_atoms": 0.5, "formation_energy_eV_per_atom": -2.838, "structure_is_from": "the Materials Project"}], "energy_above_that_mixture_meV_per_atom": 18}, "structure": {"cell": {"a": 5.559, "c": 28.191}, "sites": [["Cs", "2a", 0, 0, 0], ["Cs", "4e", 0, 0, 0.1813], ["Eu", "4e", 0, 0, 0.4], ["Cl", "2b", 0, 0, 0.5], ["Cl", "4e", 0, 0, 0.3008], ["Cl", "8g", 0, 0.5, 0.0952]], "relaxed_in": "r²SCAN+rVV10", "before_relaxation": {"source": "a guess, made by putting other elements into another crystal's structure, and relaxing or resizing it with learned potentials", "space_group": "I4/mmm", "cell": {"a": 5.603, "c": 28.616}, "sites": [["Cs", "2a", 0, 0, 0], ["Cs", "4e", 0, 0, 0.1814], ["Eu", "4e", 0, 0, 0.4], ["Cl", "2b", 0, 0, 0.5], ["Cl", "4e", 0, 0, 0.3012], ["Cl", "8g", 0, 0.5, 0.0954]]}}, "notes_on_the_results": {"notes": ["Through its 6 Cl, Eu shares corners with 5 Eu (Eu–Cl–Eu 174 to 180°). That count leaves out Cs.", "The relaxed crystal is itself among the listed phases, one built by analogy with a form of Cs₃Ca₂Cl₇.", "The magnetic order is undecided, since the lowest states are too close to rank with confidence.", "The band gap is direct, at Γ. Both edges of the gap belong to the majority spin. r²SCAN puts europium's filled 4f states too high, so the real gap may be much wider than r²SCAN's."], "on_the_method": {"known_error": "On compounds with a large volume per atom in our tests, it missed measured formation enthalpies by 0.06 eV per atom and volumes by 1.7% on average. Its competing phases and elements may have used any of our builds. Put on one zero, their energies agreed within 0.13 meV per atom in nine of ten, but about one magnetic run in fifty ended in another state."}}, "run_times": {"relaxation_and_ground_state": ["The learned potential PET-OMat, first guess at the structure, which DFT may not use (12 atoms): 8 s on 4 vCPUs (AMD EPYC).", "r²SCAN+rVV10 single point, 5 runs (12 atoms, spin-polarised): from 14 s (25 k-points, light settings) to 27 s (25 k-points) on 4 vCPUs (Intel Xeon), summing to 98 s.", "r²SCAN+rVV10 single point, 7 runs (spin-polarised, light settings): from 11 s (24 atoms, 16 k-points) to 55 s (48 atoms, 16 k-points) on 16 vCPUs (Intel Xeon), summing to 2.8 min.", "r²SCAN+rVV10 relaxation, 4 runs (spin-polarised): from 22 s (12 atoms, 100 k-points, 2 steps) to 71 s (48 atoms, 40 k-points, 2 steps) on 16 vCPUs (Intel Xeon), summing to 2.5 min.", "r²SCAN+rVV10 single point with band energies, 2 runs (12 atoms, 100 k-points, spin-polarised): 19 s (bands at 3 k-points) and 24 s (bands at 30 k-points) on 16 vCPUs (Intel Xeon).", "Together these used 1.7 vCPU-hours."]}}